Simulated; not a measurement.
{"formula": "ScP3O9", "space_group": "Cc", "property": "orbital make-up of the electronic states", "method": {"name": "r²SCAN, with Löwdin's projections of the states", "program": "our DFT code", "known_error": "In our tests on 61 crystals, our DFT code and VASP agreed within 0.05 eV on a centre and 1 point on a share nine times in ten, but another choice of orbitals often changes a share by 10 to 60% of itself, and typically moves a centre by 0.1 eV, or by 0.3 for an early metal's d and 0.7 for a metal's p."}, "notes": ["Our DFT code projects the states on free atoms' orbitals, made orthogonal by Löwdin's method, and our own script averages over energy, so counts and shares are approximate.", "A shell's centre is the mean energy of the middle 80% of its filled states, over all its element's atoms, and its marks are the means around their 10% and 90% points. Its count includes its share of the bonds, so a formally empty shell has one too.", "Energies are from the valence-band top, and states are counted down to −12 eV. A shell may have gaps between its marks, so its centre is a mean and needn't be a level. Weight in a distant band can pull a mark far out, and the centre too.", "The shares of the highest filled and the lowest empty state are means over any states that are degenerate with them. Those within 0.3 eV can differ, since a flatter band nearby can outweigh that state.", "The rest of the states lies in shells that aren't named, such as most elements' outer s, or in no orbital, as between the atoms. Most metals' empty p shells aren't projected on, so their neighbours' counts and shares take in part of that weight.", "The d shell of Sc is wide enough to take in part of the neighbours' states, so its weight in the filled states can be too high.", "The remaining notes are on the crystal's structure and ground state.", "The gap in r²SCAN is typically 20 to 30% too narrow, by our tests."], "caution": "Some of these results are doubtful; see the notes after them.", "structure": {"cell": {"a": 13.586, "b": 19.591, "c": 9.725, "beta": 127.08}, "sites": [["Sc", "4a", 0, 0.0776, 0], ["Sc", "4a", 0.0018, 0.4105, 0.0005], ["Sc", "4a", 0.4828, 0.2566, 0.9633], ["P", "4a", 0.1369, 0.1952, 0.3073], ["P", "4a", 0.1372, 0.1364, 0.8193], ["P", "4a", 0.1474, 0.4715, 0.8343], ["P", "4a", 0.2252, 0.3585, 0.7035], ["P", "4a", 0.2547, 0.3102, 0.2576], ["P", "4a", 0.2642, 0.0246, 0.776], ["P", "4a", 0.3432, 0.1371, 0.6508], ["P", "4a", 0.349, 0.1998, 0.1482], ["P", "4a", 0.3552, 0.469, 0.6674], ["O", "4a", 0.0312, 0.2185, 0.3036], ["O", "4a", 0.0449, 0.1048, 0.8358], ["O", "4a", 0.0551, 0.4612, 0.8678], ["O", "4a", 0.0905, 0.1692, 0.6523], ["O", "4a", 0.1068, 0.161, 0.1493], ["O", "4a", 0.1253, 0.4724, 0.2157], ["O", "4a", 0.1305, 0.3108, 0.57], ["O", "4a", 0.1342, 0.3329, 0.0977], ["O", "4a", 0.1459, 0.0072, 0.133], ["O", "4a", 0.1607, 0.4009, 0.7679], ["O", "4a", 0.2161, 0.1443, 0.4644], ["O", "4a", 0.2159, 0.1906, 0.9692], ["O", "4a", 0.2326, 0.2558, 0.3594], ["O", "4a", 0.2414, 0.0819, 0.8702], ["O", "4a", 0.2517, 0.4121, 0.6056], ["O", "4a", 0.281, 0.4775, 0.0143], ["O", "4a", 0.3237, 0.0637, 0.6995], ["O", "4a", 0.3301, 0.2707, 0.2066], ["O", "4a", 0.3407, 0.3626, 0.3836], ["O", "4a", 0.3435, 0.3301, 0.8555], ["O", "4a", 0.3534, 0.1892, 0.7702], ["O", "4a", 0.3619, 0.02, 0.4164], ["O", "4a", 0.3753, 0.1457, 0.2737], ["O", "4a", 0.3881, 0.4996, 0.3296], ["O", "4a", 0.4423, 0.2114, 0.1171], ["O", "4a", 0.4462, 0.1334, 0.6371], ["O", "4a", 0.4595, 0.4425, 0.6715]], "relaxed_in": "r²SCAN", "starting_structure": "a calculated one from the Materials Project"}, "values": {"filled_shells": {"Sc 3d": {"electrons_per_atom": 1.1, "centre_eV": -3.31, "lower_mark_eV": -5.9, "upper_mark_eV": -0.9}, "P 3p": {"electrons_per_atom": 1.1, "centre_eV": -5.67, "lower_mark_eV": -10.1, "upper_mark_eV": -1.8}, "O 2p": {"electrons_per_atom": 5.0, "centre_eV": -2.77, "lower_mark_eV": -7.1, "upper_mark_eV": -0.4}}, "shares_within_0.3_eV_of_the_valence_band_top_percent": {"O 2p": 97, "Sc 3d": 1, "P 3p": 1, "the rest": 2}, "shares_within_0.3_eV_of_the_conduction_band_bottom_percent": {"Sc 3d": 87, "O 2p": 6, "P 3p": 3, "the rest": 4}, "shares_of_the_highest_filled_state_percent": {"O 2p": 98, "the rest": 1}, "shares_of_the_lowest_empty_state_percent": {"Sc 3d": 86, "P 3p": 7, "O 2p": 3, "the rest": 4}}, "ground_state": {"method": "r²SCAN", "program": "our DFT code", "energy_above_hull_meV_per_atom": 0, "magnetic_order": "none"}, "notes_on_the_results": {"notes": ["What a shell has below the lowest energy that is counted, as in the 2s bands of N, O and F, is left out, so its count can be short. That limit may run through a band here, so the marks and centres of P 3p may depend on it."]}, "run_times": {"this_property": ["Our DFT code, r²SCAN single point with density of states (78 atoms, 3×3×3 k-mesh, 7×7×7 k-mesh for the density of states): 22 min on 16 vCPUs (AMD EPYC)."]}}